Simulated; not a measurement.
{"formula": "Ca5Si2N6", "space_group": "C2/c", "property": "dielectric response", "method": {"name": "r²SCAN perturbation theory, at 0 K", "program": "dft", "known_error": "In our tests against measurements, in r²SCAN, electronic permittivities of main-group and closed-shell compounds were typically 4% too high (65 crystals), and static ones from 20 to 40 were 16% off (20, mostly measured at room temperature)."}, "notes": ["The indices and the reflectance, at normal incidence, hold well below the gap and above the vibrations, and the polarisability is by Clausius and Mossotti's relation. A single permittivity is a mean over directions, and the single index and the reflectance follow from the mean electronic permittivity. The principal indices are listed lowest first, and the birefringence is their spread.", "Tensors have x along a and y in the plane of a and b, and a Born tensor is that of the atom at its site's listed position, with a row for each direction of the field. An element's sites are numbered in the structure's order.", "The listed frequencies are harmonic, at Γ and transverse, with each degenerate set given once. Stability away from Γ wasn't calculated.", "The remaining notes are on the crystal's structure and ground state.", "The gap in r²SCAN is typically 20 to 30% too narrow, by our tests."], "values": {"static_permittivity": 21.3, "electronic_permittivity": 4.81, "ionic_permittivity": 16.5, "refractive_index": 2.19, "principal_refractive_indices": [2.172, 2.192, 2.218], "birefringence": 0.045, "reflectance_below_the_gap": 0.14, "electronic_polarisability_Å3_per_formula_unit": 24.6, "static_permittivity_tensor": [[28.3, 0, 7.1], [0, 17.0, 0], [7.1, 0, 18.7]], "electronic_permittivity_tensor": [[4.92, 0, -0.01], [0, 4.81, 0], [-0.01, 0, 4.72]], "born_charges_e": [{"site": "Ca1", "mean": 2.39, "tensor": [[2.37, 0, -0.13], [0, 2.11, 0], [-0.03, 0, 2.7]]}, {"site": "Ca2", "mean": 2.36, "tensor": [[2.46, -0.08, -0.05], [-0.11, 2.62, -0.18], [-0.03, -0.23, 2.01]]}, {"site": "Ca3", "mean": 2.25, "tensor": [[2.23, -0.3, 0.1], [-0.35, 1.99, 0.36], [-0.07, 0.26, 2.53]]}, {"site": "Si", "mean": 2.55, "tensor": [[2.8, -0.05, -0.02], [0.01, 2.22, -0.68], [-0.09, -0.7, 2.61]]}, {"site": "N1", "mean": -2.79, "tensor": [[-3.31, 0.51, -0.45], [0.33, -2.35, 0.17], [-0.32, 0.18, -2.73]]}, {"site": "N2", "mean": -2.79, "tensor": [[-3.1, -0.42, 0.45], [-0.37, -2.51, 0.26], [0.43, 0.27, -2.76]]}, {"site": "N3", "mean": -2.77, "tensor": [[-2.28, -0.02, 0.03], [-0.05, -3.02, 0.05], [0.1, 0.2, -3.01]]}], "infrared_active_frequencies_cm-1": [76, 80, 103, 115, 141, 164, 177, 199, 212, 225, 243, 250, 255, 275, 295, 304, 309, 324, 333, 347, 397, 413, 452, 455, 470, 484, 545, 550, 649, 653, 761, 769, 782, 838, 852, 888], "permittivity_that_each_adds": [1.05, 3.02, 4.37, 0.81, 0.48, 0.0, 0.4, 0.6, 0.18, 0.07, 0.27, 0.65, 0.5, 0.34, 0.08, 0.34, 0.05, 0.58, 0.41, 0.72, 0.0, 0.0, 0.11, 0.14, 0.15, 0.0, 0.06, 0.0, 0.05, 0.34, 0.18, 0.03, 0.21, 0.0, 0.29, 0.02], "other_optical_frequencies_cm-1": [82, 107, 111, 129, 161, 171, 174, 202, 202, 220, 229, 241, 260, 266, 280, 283, 291, 292, 311, 325, 330, 409, 423, 438, 444, 455, 463, 496, 497, 582, 588, 612, 613, 732, 737, 813, 814, 881, 888], "highest_polar_longitudinal_frequency_cm-1": 946}, "structure": {"cell": {"a": 9.788, "b": 6.029, "c": 12.696, "beta": 100.23}, "sites": [["Ca", "4e", 0, 0.119, 0.25], ["Ca", "8f", 0.0646, 0.2399, 0.9989], ["Ca", "8f", 0.1534, 0.4142, 0.7163], ["Si", "8f", 0.2233, 0.37, 0.4241], ["N", "8f", 0.0584, 0.4566, 0.3727], ["N", "8f", 0.1511, 0.0419, 0.6478], ["N", "8f", 0.2242, 0.0689, 0.4376]], "relaxed_in": "r²SCAN", "starting_structure": "a calculated one from the Materials Project"}, "ground_state": {"method": "r²SCAN", "program": "dft", "energy_above_hull_meV_per_atom": 0, "magnetic_order": "none"}, "notes_on_the_results": {"notes": ["Of the 16.5 that the ions add to the mean permittivity, 4.37 comes from the vibration at 103 cm⁻¹ (kinetic energy 59% Ca, 27% N and 13% Si) and 3.02 from that at 80 cm⁻¹ (84% Ca and 10% N). The lowest vibration that adds 0.1 or more is at 76 cm⁻¹ (93% Ca), and adds 1.05. The polar vibrations' mean frequency, weighted by what each adds and taken over inverse squares, is 116 cm⁻¹.", "The lowest optical vibration's kinetic energy is 93% Ca, and the highest one's 69% N and 30% Si.", "The structure's symmetry forbids piezoelectricity."]}, "run_times": {"this_property": ["r²SCAN DFPT Γ-point phonons, permittivity and Born charges with their ground state (26 atoms, 50 k-points, further k-points of its own for the field's response): 95 s on 16 vCPUs (AMD EPYC)."]}}